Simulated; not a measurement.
{"reaction": "Mo(NtBu)2(OEt)2 → Mo(NtBu)2(OEt) + OEt", "what": "Loss of OEt from bis(tert-butylimido)diethoxomolybdenum as a radical, in the gas", "ligands": {"NtBu": "tert-butylimido", "OEt": "ethoxo"}, "about": "Each species is calculated as one uncharged molecule in vacuum, in its lowest form found, whatever its form in a real solid, liquid or vapour. Molecules are chosen to fill series, and some have never been made.", "series": ["Loss of X from Mo(NtBu)2X2 as a radical, in the gas"], "method": {"program": "The DFT code, in Gaussian basis sets, with all electrons and scalar relativity (X2C).", "structures": "Shapes, conformers and spins were searched with the learned potential OrbMol-v2. The lowest few of each spin were then relaxed in PBE0-D3(BJ), which also gave the harmonic vibrations. That used x2c-TZVPPall on C and H, and the energies' basis on other atoms.", "energies": "Single points on those structures, each with a search for lower electronic states, in x2c-TZVPPall (quadruple zeta from K on) with added diffuse functions, and with no counterpoise correction. Open shells are unrestricted, and so is a singlet where that lowers it. Each species has the spin that is lowest in ωB97M-V, which is the main method. ωB97M(2) is a double hybrid. Its second-order term can fail badly for a partly filled d shell, above all in the first row.", "thermal_terms": "An ideal gas at 1 bar, of rigid rotors with PBE0-D3(BJ)'s unscaled harmonic vibrations. The entropy of modes under about 100 cm⁻¹ is damped by Grimme's formula. Only one conformer counts, so entropies and free energies of floppy molecules are rough. All the methods share these terms, and the spin–orbit shift.", "charges_and_bond_orders": "Intrinsic charges and spin populations come from the DFT code's own form of intrinsic atomic orbitals, and bond orders are Wiberg–Mayer indices in similar orbitals.", "spin_orbit_coupling": "Its shift is that of self-consistent two-component PBE0, in a triple-zeta basis with spin–orbit core potentials on heavy atoms. A light degenerate radical has its first-order lowering instead, and a free F, Cl or Br atom has its hydride's shift plus that lowering (an atom's from the DFT code's built-in PBE atom)."}, "check_against_measurements": "This reaction counts as unchecked, as the check had too few cases like it. On 30 measured transition metals' bond enthalpies (nearly all to F, Cl or methyl, and none of them to Zr or Hf), ωB97M-V is off by a mean of 18 kJ/mol (4.8%), and passes the marks that were set beforehand.", "check_of_the_search": "Of 139 random reactions that were searched again, with 2.5 times the effort and other random starts, 0 of 263 species and 2 of 32 saddles came out over 4 kJ/mol lower. The largest fall in a barrier was 41 kJ/mol (13%). The reaction enthalpies moved by a mean of 0.1 kJ/mol (0.04%). That leaves out 1 whose repeat hadn't ended.", "products_less_reactants": {"enthalpy_at_298_K_kJ_per_mol": {"ωB97M-V": 370.9, "PBE0-D3(BJ)": 369.0, "r²SCAN-D4": 375.6, "ωB97M(2)": 388.2}, "agreement": "The 4 values agree on its sign. They span 19 kJ/mol, or 5% of ωB97M-V's.", "its_parts_kJ_per_mol": {"ωB97M-V electronic energy": 386.1, "spin–orbit shift": -0.1, "PBE0-D3(BJ) zero-point energy": -17.9, "heating to 298 K": 2.8}, "PBE0-D3(BJ)_entropy_at_298_K_J_per_mol_K": 219, "ωB97M-V_Gibbs_energy_at_1_bar_kJ_per_mol": {"298 K": 306, "500 K": 259, "700 K": 213}, "D3(BJ)_dispersion's_part_of_PBE0's_value_kJ_per_mol": 23.2}, "the_broken_bond_in_PBE0-D3(BJ)": {"ligand": "OEt", "distances_Å": {"Mo–O": 1.889}, "bond_order": 0.8, "relaxed_force_constant_N_per_m": 357, "ligand's_intrinsic_charge_e": -0.39, "ligand's_Bader_charge_e": -0.56, "electronic_energy_to_part_the_unrelaxed_fragments_kJ_per_mol": 409, "their_relaxation_afterwards_kJ_per_mol": {"the rest": -19, "the ligand": -6}}, "ceilings_on_the_rate": {"method": "A rough ceiling, as no path was searched: the equilibrium constant, times the rate at which the two products would rejoin if every collision of hard spheres 5 Å across did so, and at most kT/h. A barrier to rejoining, a change of spin or the need to line up makes the real rate lower, perhaps by powers of ten. It's the forward rate alone, in the high-pressure limit, so a small molecule at a reactor's pressure can be far slower, and a surface far faster. The rates aren't checked against measurements, and an error of 10 kJ/mol changes one 8-fold at 300 °C. The methods share their entropies, whose error can be tenfold too, and isn't in the spread.", "200 °C": {"log10_of_the_rate_per_s": {"ωB97M-V": -19.5, "PBE0-D3(BJ)": -19.3, "r²SCAN-D4": -20.0, "ωB97M(2)": -21.4}, "spread_across_methods_in_powers_of_ten": 2.1, "in_ωB97M-V": {"set_by": "the products' parting", "ΔH_kJ_per_mol": 370, "log10_of_the_prefactor_of_exp(−ΔH/RT)_per_s": 21.3}}, "300 °C": {"log10_of_the_rate_per_s": {"ωB97M-V": -12.4, "PBE0-D3(BJ)": -12.2, "r²SCAN-D4": -12.8, "ωB97M(2)": -13.9}, "spread_across_methods_in_powers_of_ten": 1.8, "in_ωB97M-V": {"set_by": "the products' parting", "ΔH_kJ_per_mol": 369, "log10_of_the_prefactor_of_exp(−ΔH/RT)_per_s": 21.3}}, "400 °C": {"log10_of_the_rate_per_s": {"ωB97M-V": -7.3, "PBE0-D3(BJ)": -7.2, "r²SCAN-D4": -7.7, "ωB97M(2)": -8.7}, "spread_across_methods_in_powers_of_ten": 1.5, "in_ωB97M-V": {"set_by": "the products' parting", "ΔH_kJ_per_mol": 368, "log10_of_the_prefactor_of_exp(−ΔH/RT)_per_s": 21.3}}}, "species": [{"species": "Mo(NtBu)2(OEt)2", "name": "bis(tert-butylimido)diethoxomolybdenum", "formula": "C12H28MoN2O2", "spin": "singlet", "starts_relaxed": {"by the learned potential": 64, "by DFT, until clearly higher": 2}, "in_PBE0-D3(BJ)": {"bonds_to_the_centre": [{"ligand": "NtBu", "count": 2, "distances_Å": {"Mo–N": 1.729}, "bond_order": 1.83, "relaxed_force_constant_N_per_m": 675, "ligand's_intrinsic_charge_e": -0.38}, {"ligand": "OEt", "count": 2, "distances_Å": {"Mo–O": 1.889}, "bond_order": 0.8, "relaxed_force_constant_N_per_m": 357, "ligand's_intrinsic_charge_e": -0.39}], "angles_degrees": {"N–Mo–N": [110], "N–Mo–O": [108, 109, 110], "O–Mo–O": [113]}, "centre's_charge_e": {"intrinsic": 1.54, "Bader": 2.45}, "dipole_moment_D": 2.14, "highest_filled_level_eV": -6.45, "orbital_gap_eV": 5.71, "zero_point_energy_kJ_per_mol": 1034.6, "entropy_at_298_K_J_per_mol_K": 666, "strongest_harmonic_infrared_bands_[cm⁻¹,km/mol]": [[1139, 495], [1278, 430], [3050, 220], [3127, 154], [3135, 224]], "atoms_Å": "Mo 0.000 0.000 0.000; C 3.224 -1.763 -1.689; C 1.723 -2.044 -1.628; C 1.113 -1.919 -3.022; C 1.474 -3.442 -1.064; N 1.122 -1.076 -0.757; H 3.663 -1.834 -0.693; H 3.405 -0.758 -2.071; H 3.722 -2.482 -2.343; H 0.041 -2.116 -2.990; H 1.267 -0.913 -3.414; H 1.576 -2.634 -3.706; H 1.893 -3.525 -0.060; H 0.404 -3.647 -1.008; H 1.941 -4.199 -1.698; C -3.995 -0.453 -0.470; C -2.739 -0.913 -1.209; C -2.795 -0.460 -2.667; C -2.616 -2.433 -1.130; N -1.602 -0.311 -0.575; H -4.888 -0.890 -0.923; H -4.080 0.634 -0.508; H -3.950 -0.756 0.577; H -2.864 0.627 -2.724; H -1.897 -0.775 -3.200; H -3.665 -0.889 -3.168; H -1.719 -2.771 -1.650; H -3.484 -2.910 -1.590; H -2.552 -2.754 -0.089; C 0.161 2.380 -2.775; C -0.169 2.695 -1.333; O 0.434 1.782 -0.453; H 1.241 2.376 -2.929; H -0.282 3.124 -3.441; H -0.231 1.398 -3.048; H -1.256 2.692 -1.184; H 0.199 3.692 -1.070; C -0.240 -2.601 2.561; C 0.628 -1.364 2.612; O 0.076 -0.314 1.862; H 0.184 -3.393 3.183; H -0.312 -2.971 1.536; H -1.246 -2.378 2.919; H 1.636 -1.593 2.244; H 0.725 -1.012 3.645"}}, {"species": "Mo(NtBu)2(OEt)", "name": "bis(tert-butylimido)(ethoxo)molybdenum", "formula": "C10H23MoN2O", "spin": "doublet", "⟨S²⟩_in_ωB97M-V": 0.76, "starts_relaxed": {"by the learned potential": 48, "by DFT, until clearly higher": 2}, "in_PBE0-D3(BJ)": {"bonds_to_the_centre": [{"ligand": "NtBu", "count": 2, "distances_Å": {"Mo–N": 1.733}, "bond_order": 1.9, "relaxed_force_constant_N_per_m": 671, "ligand's_intrinsic_charge_e": -0.39}, {"ligand": "OEt", "count": 1, "distances_Å": {"Mo–O": 1.891}, "bond_order": 0.79, "relaxed_force_constant_N_per_m": 345, "ligand's_intrinsic_charge_e": -0.41}], "angles_degrees": {"N–Mo–N": [113], "N–Mo–O": [119]}, "centre's_charge_e": {"intrinsic": 1.2, "Bader": 1.97}, "centre's_intrinsic_spin_population": 1.12, "dipole_moment_D": 1.12, "highest_filled_level_eV": -5.83, "orbital_gap_eV": 3.78, "zero_point_energy_kJ_per_mol": 847.5, "entropy_at_298_K_J_per_mol_K": 606, "strongest_harmonic_infrared_bands_[cm⁻¹,km/mol]": [[1165, 386], [1271, 378], [3048, 186], [3128, 143], [3135, 163]], "atoms_Å": "Mo 0.000 0.000 0.000; C 3.075 2.121 -1.646; C 1.587 1.894 -1.909; C 1.377 1.361 -3.324; C 0.815 3.197 -1.715; N 1.099 0.927 -0.968; H 3.626 1.186 -1.758; H 3.230 2.490 -0.631; H 3.484 2.851 -2.348; H 0.317 1.183 -3.509; H 1.749 2.075 -4.062; H 1.909 0.417 -3.456; H 0.945 3.569 -0.697; H -0.250 3.037 -1.887; H 1.172 3.959 -2.411; C -3.282 1.897 -0.392; C -2.887 0.597 -1.091; C -3.942 -0.477 -0.836; C -2.730 0.833 -2.592; N -1.645 0.151 -0.534; H -3.385 1.735 0.681; H -2.520 2.662 -0.553; H -4.233 2.265 -0.784; H -3.650 -1.416 -1.309; H -4.053 -0.653 0.235; H -4.908 -0.169 -1.243; H -1.985 1.608 -2.778; H -3.676 1.149 -3.035; H -2.402 -0.082 -3.087; C 2.272 1.118 2.495; C 1.095 0.274 2.925; O 0.348 -0.213 1.846; H 2.832 1.461 3.367; H 1.935 1.992 1.934; H 2.946 0.547 1.853; H 1.440 -0.588 3.506; H 0.429 0.853 3.576"}}, {"species": "OEt", "name": "ethoxyl radical", "formula": "C2H5O", "smiles": "CC[O]", "spin": "doublet", "⟨S²⟩_in_ωB97M-V": 0.754}], "run_times": ["search over shapes, conformers and spins, with the learned potential OrbMol-v2, 3 runs (8 to 45 atoms): 22 to 1,073 s each on 4 vCPUs (AMD EPYC).", "PBE0-D3(BJ) relaxations and vibrations, in the DFT code, 2 runs (37 to 45 atoms): 1,010 to 1,256 s each on 16 vCPUs (AMD EPYC).", "single points in four functionals, with PBE0's charges and bond orders, in the DFT code, 2 runs (37 to 45 atoms): 398 to 426 s each on 16 vCPUs (AMD EPYC).", "PBE0-D3(BJ) relaxations and vibrations, in the DFT code (8 atoms): 45 s on 4 vCPUs (AMD EPYC).", "single points in four functionals, with PBE0's charges and bond orders, in the DFT code (8 atoms): 31 s on 4 vCPUs (AMD EPYC).", "PBE0 single points without and with spin–orbit coupling, in the DFT code, 2 runs (37 to 45 atoms): 49 to 203 s each on 16 vCPUs (AMD EPYC).", "PBE0 single points without and with spin–orbit coupling, in the DFT code (8 atoms): 19 s on 4 vCPUs (AMD EPYC).", "PBE0-D3(BJ) single points of the two unrelaxed fragments, in the DFT code (37 atoms): 33 s on 16 vCPUs (AMD EPYC)."]}